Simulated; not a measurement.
{"formula": "PtInGa", "space_group": "P-62m", "property": "relaxed structure and formation energy", "method": {"name": "r²SCAN", "program": "our DFT code", "known_error": "On alloys and other crystals with few anions or none in our tests, it missed measured formation enthalpies by 0.05 eV per atom and volumes by 1.5% on average. Its competing phases and elements may have used any of our builds. Put on one zero, their energies agreed within 0.13 meV per atom in nine of ten, but about one magnetic run in fifty ended in another state."}, "notes": ["A learned potential took the relaxation's first steps, and DFT finished it. No distortion of lower symmetry was looked for, except any that an order of spins or orbitals brings, so the crystal may be unstable against one.", "The values with spin–orbit coupling rest on a further run, with no atom moved. All the others leave it out. In our tests on six compounds, our DFT code and VASP differed by 0.01 eV per atom on average in the coupling's effect on the formation energy.", "The hull is built from a list of measured and predicted phases of these elements, in the same method. Most of those were relaxed by a learned potential and then loosely by DFT, which in a few left the potential's cell as it was.", "In our tests the cohesive energies of 22 transition metals missed by 0.4 eV per atom on average, and a compound carries its elements' errors in proportion.", "The states at the Fermi level are averaged over about 0.1 eV.", "A label such as Pt1 counts that element's sites, in the structure's order.", "The formation energy is relative to fcc Pt, tetragonal In and α-Ga.", "Our list of phases has no other structure of this formula, so none was compared."], "structure": {"cell": {"a": 7.028, "c": 3.789}, "sites": [["Pt", "1a", 0, 0, 0], ["Pt", "2d", "1/3", "2/3", 0.5], ["In", "3f", 0.3948, 0, 0], ["Ga", "3g", 0.7385, 0, 0.5]], "relaxed_in": "r²SCAN", "before_relaxation": {"source": "a calculated one from the Alexandria database", "space_group": "P-62m", "cell": {"a": 7.147, "c": 3.78}, "sites": [["Pt", "1a", 0, 0, 0], ["Pt", "2d", "1/3", "2/3", 0.5], ["In", "3f", 0.3932, 0, 0], ["Ga", "3g", 0.7377, 0, 0.5]]}}, "values": {"formation_energy_eV_per_atom": -0.498, "energy_above_hull_meV_per_atom": 121, "cohesive_energy_eV_per_atom": 4.14, "band_gap_eV": 0.0, "states_at_fermi_level_per_eV_per_atom": 0.4, "unenhanced_sommerfeld_coefficient_mJ_per_K2_per_mol_of_atoms": 0.94, "density_g_per_cm3": 11.67, "volume_Å3_per_atom": 18.01, "magnetic_order": "none", "formation_energy_with_spin_orbit_eV_per_atom": -0.48, "band_gap_with_spin_orbit_eV": 0.0, "states_at_fermi_level_with_spin_orbit_per_eV_per_atom": 0.4, "dimensions_of_bonding": 3, "is_polar": false, "nearest_neighbours_Å": {"Pt–Ga": 2.63, "Pt–In": 2.77}, "neighbours": {"Pt1": "6 Ga at 2.64 Å and 3 In at 2.77 Å", "Pt2": "3 Ga at 2.63 Å and 6 In at 2.87 Å", "In": "5 Pt (1 at 2.77 and 4 at 2.87 Å) and 6 Ga (2 at 3.07 and 4 at 3.09 Å)", "Ga": "4 Pt (2 at 2.63 and 2 at 2.64 Å), 6 In (2 at 3.07 and 4 at 3.09 Å) and 2 Ga at 3.18 Å"}, "shortest_distances_of_other_pairs_Å": {"In–In": 3.74, "Pt–Pt": 3.79}, "lowest_mixture_of_other_formulas": [{"formula": "PtGa2", "space_group": "Fm-3m", "share_of_atoms": 0.5, "formation_energy_eV_per_atom": -0.63, "structure_is_from": "the Materials Project"}, {"formula": "PtIn2", "space_group": "Fm-3m", "share_of_atoms": 0.5, "formation_energy_eV_per_atom": -0.608, "structure_is_from": "the Materials Project"}], "energy_above_that_mixture_meV_per_atom": 121}, "notes_on_the_results": {"notes": ["No lower state came from starting with parallel spins."]}, "run_times": {"relaxation_and_ground_state": ["The learned potential PET-MAD, first guess at the structure, which DFT may not use (9 atoms): 9 s on 4 vCPUs (AMD EPYC).", "Our DFT code, r²SCAN single point, 5 runs (9 atoms): from 13 s (250 k-points, light settings) to 23 s (250 k-points, spin-polarised, light settings) on 4 vCPUs (Intel Xeon), summing to 1.7 min.", "Our DFT code, r²SCAN relaxation (9 atoms, 270 k-points, 5 steps): 22 s on 4 vCPUs (Intel Xeon).", "Our DFT code, r²SCAN relaxation (9 atoms, 637 k-points, 5 steps): 8 s on 16 vCPUs (AMD EPYC).", "Our DFT code, r²SCAN single point with band energies (9 atoms, 396 k-points, bands at 144 k-points): 24 s on 16 vCPUs (Intel Xeon).", "Our DFT code, r²SCAN single point with density of states (9 atoms, 128 k-points, 1,024-point k-mesh for the density of states): 26 s on 4 vCPUs (Intel Xeon).", "Our DFT code, r²SCAN+SOC single point with density of states (9 atoms, 128 k-points, 1,024-point k-mesh for the density of states): 32 s on 16 vCPUs (Intel Xeon).", "Together these used 28 vCPU-minutes."]}}